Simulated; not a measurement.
{"formula": "La4ON2", "space_group": "R-3m", "property": "magnetic ground state among collinear orders", "method": {"name": "r²SCAN+rVV10", "program": "dft", "known_error": "On metals with no moment on V to Ni or in an f shell in our tests, it told rightly whether a magnet has a net moment or is an antiferromagnet in 4 of 7, gave moments to 7 of 18 that have no magnetic order, and made weak magnets' moments several times too large. Its competing phases and elements may have used any of our builds. Put on one zero, their energies agreed within 0.13 meV per atom in nine of ten, but about one magnetic run in fifty ended in another state."}, "notes": ["The moments are spins alone, and a site's is that within a sphere whose radius is about 0.4 of its atom's shortest bond.", "A label such as La1 counts that element's sites, in the structure's order.", "The polarisation is averaged over about 0.1 eV."], "caution": "Some of these results are doubtful; see the notes after them.", "values": {"magnetic_order": "ferromagnetic", "kind_of_order_is_decided_in_this_method": false, "net_moment_μB_per_formula_unit": 0.85, "magnetisation_T": 0.067, "site_moments_μB": {"La1": 0.1}, "spin_polarisation_at_fermi_level_percent": 25, "list_of_orders": [{"order": "parallel spins", "energy_meV_per_magnetic_atom": 0}, {"order": "no moments", "energy_meV_per_magnetic_atom": 21}]}, "structure": {"cell": {"a": 3.672, "c": 38.075}, "sites": [["La", "6c", 0, 0, 0.1167], ["La", "6c", 0, 0, 0.2926], ["O", "3a", 0, 0, 0], ["N", "6c", 0, 0, 0.4119]], "relaxed_in": "r²SCAN+rVV10", "starting_structure": "a calculated one from the Alexandria database"}, "ground_state": {"method": "r²SCAN+rVV10", "program": "dft", "energy_above_hull_meV_per_atom": 32}, "notes_on_the_results": {"notes": ["By their coarse meshes of k-points, the list's energies can be several meV off.", "In a separate calculation of its elastic constants at 0 K, a strain lowered the structure's energy, so it came out mechanically unstable. These values are for it undistorted.", "The magnetic order is undecided, since a rougher run with opposed spins, which are slight within the atomic spheres, ended near or below parallel spins and wasn't followed up. The values are for the lowest of the other states. DFT often gives a metal weak moments that the real one lacks, so this one's may not be real.", "No state is clearly lower than this one, of those found from six collinear starts. The list's distances and energies, per magnetic atom, are from rougher runs with fewer k-points, on the structure relaxed from parallel spins. With the two compared states relaxed and with the full k-points, the best other state lies 11.3 meV per magnetic atom higher. Most of the moment lies outside the spheres of the atoms that count as magnetic, so these energies aren't couplings between those atoms' spins. One rougher run, whose opposed spins are slight within the atomic spheres, ended 0.8 meV per magnetic atom above parallel spins, and isn't counted among the other states. So parallel spins may lead by less or not at all. The atoms that count as magnetic here are half of the La."]}}